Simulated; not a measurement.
{"formula": "Ag6MgF12", "space_group": "R-3", "property": "lattice thermal conductivity", "of": {"temperature_K": 600}, "method": {"name": "the phonons' Boltzmann equation with three-phonon, four-phonon and isotope scattering but none by electrons or spins, and wave-like tunnelling between branches, on forces from r²SCAN", "program": "The DFT code, phono3py 4.13 and FourPhonon 1.3, with our own scripts for the force constants", "known_error": "In our tests near 300 K, some in PBEsol, crystals that were too anharmonic for this method or had imaginary modes came out at 0.3 to 4 times the measured value."}, "notes": ["The crystal is taken as perfectly ordered, and any mixing of its elements on one kind of site, as in a solid solution, would usually lower the conductivity, and greatly if their masses differ widely.", "An element's sites are numbered in the order in which the structure lists them.", "The supercells' electrons are smeared by 0.2 eV, which weakens any anomaly that comes from the Fermi surface.", "Wavevectors q are in the reciprocal axes of the conventional cell.", "The remaining notes are on the crystal's structure and ground state.", "Without a U, r²SCAN can turn an insulating oxide or halide with moments into a metal.", "r²SCAN can give a metal moments that are too large, or that the real one lacks, and can choose the wrong order."], "caution": "Some of these results are doubtful; see the notes after them.", "values": {"conductivity_W_per_m_K": null}, "structure": {"cell": {"a": 10.106, "c": 9.085}, "sites": [["Ag", "18f", 0.0547, 0.2565, 0.6573], ["Mg", "3a", 0, 0, 0], ["F", "18f", 0.0199, 0.2389, 0.4095], ["F", "18f", 0.0426, 0.1836, 0.8829]], "relaxed_in": "r²SCAN", "starting_structure": "a calculated one from the Alexandria database"}, "ground_state": {"method": "r²SCAN", "program": "dft", "energy_above_hull_meV_per_atom": 25, "magnetic_order": "ferromagnetic"}, "notes_on_the_results": {"notes": ["The conductivity isn't settled, since in displacements as large as thermal motion's at 600 K the cubic forces are 40.8% of the harmonic ones, and we trust force constants of the lattice at rest only up to 30%. The fitted force constants give no imaginary phonon.", "Its phonons' widths are on average 37.0% of their frequencies, counting none as over 100%, where we trust this perturbation theory only up to 8%. Without four-phonon scattering, whose calculated rates are unsure once they are so high, the mean width would be 23.3%. The solution itself came to 0.66 W/(m K), as a mean over directions. That and the figures below may be far off, and count as no values. In our tests, crystals that were too anharmonic mostly came out at 0.4 to 0.9 times their measured conductivities, but CuI at 4 times. The force constants were fitted to the forces in 74 randomly displaced supercells, without the long-range forces of Born charges, which need a gap.", "By direction, the solution came to 0.60 W/(m K) in the plane of a and b, and 0.78 along c.", "The forces are those of the ferromagnetic state that was calculated, at 0 K. Heat that the spins carry is left out, and so is their scattering of phonons. That scattering would lower the lattice's part, above all where the spins are disordered. In r²SCAN the crystal has no gap, or one of under 0.1 eV. Heat that electrons carry, which is most of a good metal's, is left out, and so is their scattering of phonons. In our test, InAs, InSb and black phosphorus, whose calculated gaps are under 0.1 eV, came within 13% of their measured conductivities. Cu, TiC and θ-TaN came within 15% of the lattice's part in published calculations that have that scattering, but W was 4 times as high. Al was about 2 to 3.5 times as high as published even without it. TiN, HfN, TaC and NbC, which were checked for their high values, were 4 to 9 times as high as published lattice parts.", "The heat capacity is 2.87 MJ/(m³ K). In displacements as large as classical thermal motion's, the cubic forces are 41% of the harmonic ones. The strongest bonds set that figure, which says little of a loosely held atom. Over all the modes, most of which carry little heat, the phonons' widths are on average 37.0% of their frequencies, and would be 23.3% without four-phonon scattering. Four-phonon collisions make 38% of the scattering of those that carry the heat.", "Half of the heat is carried by phonons below 31 cm⁻¹, and nine tenths below 157, in a spectrum that reaches 464 and whose widest gap runs from 435 to 461. Half is carried by free paths of over 1.9 nm, in modes that hold 0.53% of the heat capacity. Half is carried by phonons that are faster than 1.6 km/s, and half by those that live longer than 1.1 ps. These medians follow whichever modes still carry the heat, so more scattering can raise them.", "By frequency, in steps of 25 cm⁻¹ from zero, the shares of the heat are 36, 33, 6, 8, 4, 2, 2, 2, 2 and 2%, with 3% above 250. By branch, counted from the lowest at each wavevector, the first 6 carry 28, 29, 13, 1, 1 and 1%, and the other 51 together 28%.", "These are the 8 modes with the largest shares of the heat on this mesh of 375 wavevectors, each with its number of equivalent wavevectors, its frequency, speed and lifetime, and their joint share: branch 1 at q = (1/5, 0, 0), ×6, 12 cm⁻¹, 1.6 km/s, 9.5 ps, 8.0%; branch 2 at q = (1/5, 0, 0), ×6, 14 cm⁻¹, 1.9 km/s, 5.7 ps, 7.1%; branch 3 at q = (1/5, 0, 0), ×6, 28 cm⁻¹, 3.5 km/s, 1.2 ps, 4.9%; branch 1 at q = (1/5, 0, 1/5), ×6, 18 cm⁻¹, 1.7 km/s, 4.1 ps, 3.3%; branch 3 at q = (0, 0, 1/5), ×2, 36 cm⁻¹, 4.7 km/s, 1.2 ps, 3.1%; branch 2 at q = (0, 1/5, 1/5), ×6, 21 cm⁻¹, 1.9 km/s, 2.4 ps, 2.6%; branch 2 at q = (1/5, 0, 1/5), ×6, 21 cm⁻¹, 1.9 km/s, 2.4 ps, 2.6%; branch 1 at q = (0, 1/5, 1/5), ×6, 18 cm⁻¹, 1.7 km/s, 3.0 ps, 2.5%. The modes nearest Γ also stand for the longer waves that the mesh misses, so their shares, and those of the lowest frequencies, depend on the mesh. The four-phonon rates are sampled at random, so the lifetime and share of a mode that is scattered mostly that way can be far off.", "It would be 14% higher without four-phonon scattering, the same with one isotope of each element, and the same by relaxation times. Tunnelling between modes gives 80% of it, or 0.53 W/(m K), which is left out of the shares of the heat above. Our own correction for the longest sound waves, which phono3py's mesh samples poorly, gives 3% of the conductivity. In grains of 100 nm, whose walls scatter every phonon, it is 0.65 W/(m K), or 98% as much. That includes 0.53 W/(m K) of tunnelling, which was calculated again with the walls' scattering added to the modes' widths. Of the heat in those grains, tunnelling aside, half is carried below 32 cm⁻¹ and nine tenths below 162, and the lowest three branches carry 68%. With tunnelling, the conductivity within such a grain is 0.59 W/(m K) along a, 0.59 along b and 0.77 along c. Tunnelling isn't calculated again for the mean values without four-phonon scattering and with one isotope of each element, but is held at 0.53 W/(m K).", "By the fitted force constants, the lowest optical mode at Γ is 50 cm⁻¹, moving the atoms mostly perpendicular to c, with 98% of its kinetic energy on Ag; and the lowest mode of the waves that double the cell, at q = (1/2, 0, 1/2), is 38 cm⁻¹, moving the atoms mostly perpendicular to c, with 87% of its kinetic energy on Ag and 13% on F (12% on F1). Under 40 cm⁻¹ the fit can be off by tens of cm⁻¹, and can hide a weak instability. A mode can be low because its atoms are heavy, so these shares needn't show which atom is held most loosely.", "At 600 K its phonons are strongly damped. Heat then also shifts their frequencies, which is left out, and can change the value by a third or more.", "A separate calculation of its harmonic spectrum, by frozen waves, found no imaginary mode at its own wavevectors."]}, "run_times": {"this_property": ["Drawing of randomly displaced supercells: 3 s on 4 vCPUs (AMD EPYC).", "r²SCAN single point, 78 runs (spin-polarised): from 35 s (57 atoms, 18 k-points) to 3.8 min (95 atoms, 36 k-points) on 16 vCPUs, summing to 1.9 h.", "phono3py and FourPhonon, phonon Boltzmann transport with three-phonon scattering and randomly sampled four-phonon processes, after a fit of force constants to given forces (19 atoms, 375 three-phonon q-points): 4.9 min on 16 vCPUs (AMD EPYC).", "Together these used 32 vCPU-hours."]}}